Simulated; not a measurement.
{"material": "amorphous SiO₂/largely crystalline HfO₂ with an oxide layer of 75% Ge and 25% Nb", "family": "dipole layers between amorphous silica and largely crystalline hafnia", "design": {"dopant": "Nb", "codopant": "Ge", "share": 75}, "added_cations_1e14_per_cm2": {"Ge": 5.44, "Nb": 1.81}, "method": "Learned potentials made this structure. NEP89 quenched the two films, and PET-MAD relaxed them, and then, with every mass set to 25 u, melted the middle of the stack at 5000 K, held it at 3200 K for 4.5 ps, cooled it to 1400 K in 9 ps and then to 100 K, and relaxed it. r²SCAN at 500 eV (PAW, Γ point, dipole correction) then relaxed it for up to 12 steps, towards 0.12 eV/Å. Atoms tagged 0 stayed where the potentials put them, and those tagged 2 moved as one body. The undoped stacks' and crystalline oxides' values were calculated beforehand in the DFT code, with the same PAW files. A threshold shift is the vacuum step of a blank, which is the same stack with a layer of HfO₂, less this stack's.", "check_against_measurements": "This method missed its check: for six elements, differences between mean shifts were 0.32 V off, where 0.25 was allowed and predicting no change gives 0.44. That supports a large change's direction, and not its size. The other quantities are unchecked. No measured shift was compared for Ge. No measured shift was compared for Nb.", "limits": "There is no silicon channel, gate metal or fixed charge, and the layer was put at the interface by hand. The potentials have no explicit long-range electrostatics. PET-MAD's energies favour large dipoles more than r²SCAN's do, so it probably exaggerates differences between layers. The slab's free faces can set its gap. The melt's height is fixed by an assumed volume for each oxide, which the added thickness mostly repeats.", "note": "This is one small glass. Its step scatters from glass to glass by 0.6 to 1.2 V, depending on the layer, so only the mean of many is a prediction. A state's shares are as the DFT code divides it among the atoms, and another division would give other shares.", "zero_of_the_shifts": "The blank only adds HfO₂ to HfO₂, which should shift nothing, yet its vacuum step lies 0.26 ± 0.05 V from that of the stack with no layer, for an unknown cause. So the zero of these shifts is unsure by about that much, and those from the blank were mostly more negative than the measured ones. This layer's mean shift is negative from the blank and positive from the stack with no layer, so the calculation doesn't show which way it moves a threshold.", "threshold_shift_of_all_cells_V": {"mean": -0.084, "standard_error": 0.078, "cells": 128, "mean_from_the_stack_with_no_layer": 0.18}, "r2SCAN": {"vacuum_step_hafnia_less_silica_eV": -2.184, "slab_gap_eV": 2.543, "highest_filled_state_shares": {"Si": 0.01, "O": 0.96, "Hf": 0.04, "Ge": 0.0, "Nb": 0.0}, "lowest_empty_state_shares": {"Si": 0.0, "O": 0.39, "Hf": 0.05, "Ge": 0.1, "Nb": 0.45}, "threshold_shift_V": 0.272, "largest_force_left_eV_per_angstrom": 0.101, "dopants": {"Ge": {"effective_coordination_number": 4.51, "oxygen_bond_angstrom": 1.801, "share_of_its_oxygens_on_Si": 0.3, "share_of_its_oxygens_on_Hf": 0.57}, "Nb": {"effective_coordination_number": 4.44, "oxygen_bond_angstrom": 1.913, "share_of_its_oxygens_on_Si": 0.09, "share_of_its_oxygens_on_Hf": 0.45}}, "Si_O_Si_bridges": 42, "oxygens_on_one_Si": 12, "O_O_bonds": 0}, "structure_from_the_learned_potentials": {"cell_angstrom": [10.5, 10.5, 29.0], "elements": "Si Si O O O O Si Si O Si Si Si O O Si O O O O O Si Si Si O Si Si O O Si Si O Si O O O O O Si Si O O O O O O O O O O O Si O Si O O O Si O O O Si O O O O O O O O Si Si O O O O O O O O Hf Hf O Hf Hf O O Hf O O Hf Hf O O O Hf O O O O O O O Hf O O Hf Hf Hf Hf O O Hf Hf O O O Hf Hf O O O O O O Hf O O Hf Hf O O O O Hf O O Hf O O O Hf O Hf O O O Ge O O O O O O Ge O O O Nb O Nb Ge Ge O O Ge O O O Ge", "tags": "0101000101110111110101010110000011101111000110111011010110100001100110101222221122222221122112121212111111122221122122211121221212122111112211111111111111111111111111111", "positions_angstrom": [[0.085, 1.847, 6.174], [1.057, 8.135, 9.159], [5.733, 1.923, 8.836], [3.621, 3.082, 9.86], [9.48, 2.924, 5.543], [9.494, 8.159, 6.114], [8.336, 3.964, 6.17], [0.878, 9.1, 11.894], [6.788, 7.422, 5.884], [3.414, 2.201, 13.936], [6.963, 1.803, 9.888], [3.027, 9.721, 13.822], [6.843, 3.628, 5.595], [4.511, 7.088, 12.375], [5.272, 7.203, 10.941], [3.78, 3.041, 12.581], [10.147, 6.701, 17.049], [0.947, 6.916, 14.402], [8.656, 5.58, 6.065], [4.128, 7.236, 14.951], [0.212, 9.227, 6.465], [2.791, 3.299, 11.26], [4.4, 2.756, 8.441], [8.054, 9.542, 12.705], [8.275, 7.118, 6.546], [8.817, 7.256, 9.606], [1.441, 9.083, 10.397], [4.267, 8.167, 5.103], [3.259, 9.254, 5.853], [3.869, 7.798, 8.221], [1.657, 8.867, 5.742], [5.261, 3.991, 5.856], [2.566, 6.342, 16.75], [8.247, 5.933, 10.353], [0.003, 7.764, 12.056], [4.216, 2.88, 5.231], [6.391, 8.298, 11.278], [7.955, 8.589, 14.015], [4.986, 7.851, 13.73], [7.05, 3.335, 10.494], [1.594, 2.156, 5.625], [10.28, 0.24, 5.978], [2.362, 7.375, 8.649], [4.606, 7.866, 9.638], [4.589, 9.441, 13.606], [8.092, 7.309, 8.166], [8.397, 1.538, 9.187], [2.149, 8.838, 12.861], [5.727, 5.685, 10.58], [3.715, 9.208, 7.423], [7.114, 4.912, 10.95], [8.589, 8.769, 10.211], [5.203, 6.975, 5.782], [3.16, 1.045, 17.353], [8.313, 3.641, 7.75], [6.856, 0.423, 10.78], [7.489, 9.468, 11.196], [0.012, 2.103, 7.775], [10.407, 7.031, 9.424], [4.516, 6.73, 7.221], [3.172, 1.799, 5.902], [5.078, 5.465, 5.156], [3.427, 1.845, 7.513], [1.902, 4.669, 11.135], [9.991, 3.659, 9.83], [3.462, 0.288, 5.345], [4.916, 3.97, 7.468], [8.95, 7.302, 14.007], [0.137, 10.464, 12.265], [9.313, 2.744, 8.644], [10.271, 6.723, 13.254], [0.502, 9.185, 8.083], [9.265, 2.01, 14.722], [4.354, 4.245, 22.085], [1.877, 2.49, 23.842], [4.686, 5.995, 23.896], [9.936, 2.488, 23.897], [1.877, 5.992, 23.843], [0.4, 0.117, 15.042], [9.416, 4.289, 19.571], [3.243, 9.492, 22.369], [7.126, 9.493, 23.841], [5.831, 7.741, 23.471], [0.579, 4.237, 23.472], [4.353, 0.743, 22.085], [1.826, 7.742, 21.884], [0.578, 7.738, 23.471], [3.063, 3.992, 17.981], [10.01, 9.535, 17.141], [0.582, 0.738, 23.472], [8.494, 9.491, 22.369], [0.428, 1.664, 16.904], [7.046, 10.369, 17.501], [9.606, 0.739, 22.084], [1.527, 3.227, 16.658], [7.076, 7.738, 21.884], [2.676, 9.391, 15.412], [1.877, 9.49, 23.842], [0.549, 5.717, 20.037], [7.128, 5.994, 23.844], [10.45, 8.235, 19.376], [3.068, 9.331, 20.274], [3.263, 0.702, 19.442], [4.938, 9.46, 16.592], [5.981, 8.915, 19.439], [1.41, 10.355, 16.807], [1.846, 4.185, 19.757], [3.242, 5.994, 22.37], [5.828, 0.741, 23.472], [4.685, 9.491, 23.896], [7.124, 2.49, 23.841], [1.785, 7.677, 19.736], [0.411, 1.462, 13.479], [9.936, 5.989, 23.894], [1.826, 4.241, 21.886], [8.128, 4.306, 18.091], [8.493, 2.488, 22.37], [8.493, 5.989, 22.369], [4.683, 2.494, 23.897], [8.556, 9.922, 20.252], [6.831, 2.23, 13.414], [8.129, 9.61, 15.251], [9.604, 4.237, 22.085], [8.286, 2.404, 20.284], [3.243, 2.493, 22.369], [7.076, 0.74, 21.885], [3.07, 2.489, 20.258], [5.828, 4.242, 23.473], [8.962, 0.667, 16.207], [7.073, 4.243, 21.886], [5.533, 4.482, 17.019], [1.826, 0.743, 21.884], [9.604, 7.74, 22.082], [6.807, 7.095, 19.924], [5.248, 1.135, 18.868], [3.079, 6.005, 19.792], [7.242, 0.745, 19.512], [0.54, 4.548, 15.649], [4.354, 7.743, 22.083], [9.936, 9.489, 23.896], [10.173, 0.948, 19.893], [0.29, 2.786, 20.287], [5.209, 1.033, 16.75], [5.599, 5.621, 19.482], [2.039, 2.723, 14.661], [4.88, 7.26, 17.528], [0.239, 3.936, 11.424], [4.523, 1.89, 15.062], [0.493, 4.03, 18.224], [9.652, 2.815, 12.426], [6.528, 7.823, 14.14], [8.93, 1.155, 18.336], [2.386, 8.627, 17.779], [0.926, 6.184, 15.967], [10.196, 5.234, 12.629], [2.721, 0.764, 13.446], [6.983, 2.112, 16.595], [8.074, 3.379, 13.607], [7.73, 7.699, 18.018], [4.361, 5.442, 18.094], [9.532, 8.059, 17.914], [3.508, 8.008, 16.43], [7.401, 4.83, 12.524], [8.409, 6.014, 20.252], [7.2, 3.862, 16.723], [7.805, 4.429, 15.231], [1.294, 0.334, 18.969], [1.452, 2.393, 11.681], [6.207, 8.807, 17.682]]}, "structure_after_r2SCAN": {"cell_angstrom": [10.5, 10.5, 29.0], "elements": "Si Si O O O O Si Si O Si Si Si O O Si O O O O O Si Si Si O Si Si O O Si Si O Si O O O O O Si Si O O O O O O O O O O O Si O Si O O O Si O O O Si O O O O O O O O Si Si O O O O O O O O Hf Hf O Hf Hf O O Hf O O Hf Hf O O O Hf O O O O O O O Hf O O Hf Hf Hf Hf O O Hf Hf O O O Hf Hf O O O O O O Hf O O Hf Hf O O O O Hf O O Hf O O O Hf O Hf O O O Ge O O O O O O Ge O O O Nb O Nb Ge Ge O O Ge O O O Ge", "tags": "0101000101110111110101010110000011101111000110111011010110100001100110101222221122222221122112121212111111122221122122211121221212122111112211111111111111111111111111111", "positions_angstrom": [[0.085, 1.847, 6.174], [1.062, 8.135, 9.148], [5.733, 1.923, 8.836], [3.62, 3.106, 9.857], [9.48, 2.924, 5.543], [9.494, 8.159, 6.114], [8.336, 3.964, 6.17], [0.938, 9.118, 11.874], [6.788, 7.422, 5.884], [3.373, 2.264, 13.851], [6.964, 1.789, 9.883], [3.165, 9.781, 13.698], [6.843, 3.628, 5.595], [4.53, 7.017, 12.355], [5.278, 7.184, 10.915], [3.706, 3.23, 12.58], [10.29, 6.676, 17.042], [1.037, 6.987, 14.427], [8.656, 5.58, 6.065], [4.136, 7.296, 14.935], [0.212, 9.227, 6.465], [2.758, 3.393, 11.219], [4.4, 2.756, 8.441], [8.063, 9.495, 12.711], [8.275, 7.118, 6.546], [8.826, 7.246, 9.596], [1.469, 9.083, 10.373], [4.267, 8.167, 5.103], [3.259, 9.254, 5.853], [3.869, 7.798, 8.221], [1.657, 8.867, 5.742], [5.261, 3.991, 5.856], [2.707, 6.474, 16.831], [8.27, 5.919, 10.347], [0.058, 7.793, 12.092], [4.216, 2.88, 5.231], [6.386, 8.281, 11.284], [7.971, 8.527, 14.01], [5.033, 7.801, 13.684], [7.052, 3.319, 10.505], [1.594, 2.156, 5.625], [10.28, 0.24, 5.978], [2.362, 7.375, 8.649], [4.604, 7.877, 9.639], [4.712, 9.402, 13.527], [8.092, 7.309, 8.166], [8.402, 1.535, 9.191], [2.237, 8.877, 12.806], [5.741, 5.678, 10.518], [3.715, 9.208, 7.423], [7.118, 4.906, 10.916], [8.593, 8.746, 10.225], [5.203, 6.975, 5.782], [3.075, 1.242, 17.269], [8.313, 3.641, 7.75], [6.873, 0.409, 10.784], [7.491, 9.447, 11.199], [0.012, 2.103, 7.775], [10.418, 7.03, 9.435], [4.516, 6.73, 7.221], [3.172, 1.799, 5.902], [5.078, 5.465, 5.156], [3.427, 1.845, 7.513], [1.856, 4.738, 11.026], [9.968, 3.681, 9.822], [3.462, 0.288, 5.345], [4.916, 3.97, 7.468], [9.024, 7.294, 14.052], [0.194, 10.489, 12.206], [9.313, 2.744, 8.644], [10.351, 6.75, 13.287], [0.502, 9.185, 8.083], [9.165, 1.966, 14.65], [4.33, 4.277, 22.014], [1.853, 2.522, 23.772], [4.662, 6.027, 23.826], [9.912, 2.52, 23.827], [1.853, 6.024, 23.773], [0.327, 0.066, 14.938], [9.428, 4.313, 19.502], [3.219, 9.524, 22.299], [7.102, 9.526, 23.771], [5.807, 7.773, 23.401], [0.556, 4.269, 23.402], [4.33, 0.775, 22.015], [1.802, 7.775, 21.814], [0.555, 7.77, 23.401], [3.138, 4.075, 17.952], [10.043, 9.523, 17.073], [0.558, 0.77, 23.402], [8.47, 9.523, 22.299], [0.387, 1.651, 16.768], [7.072, 10.465, 17.391], [9.582, 0.771, 22.014], [1.654, 3.106, 16.651], [7.052, 7.77, 21.814], [2.763, 9.551, 15.298], [1.853, 9.522, 23.772], [0.507, 5.691, 19.922], [7.104, 6.026, 23.774], [10.49, 8.259, 19.318], [3.054, 9.367, 20.209], [3.224, 0.736, 19.354], [4.965, 9.6, 16.515], [6.094, 9.076, 19.354], [1.389, 10.384, 16.661], [1.856, 4.21, 19.688], [3.218, 6.026, 22.3], [5.805, 0.773, 23.402], [4.661, 9.523, 23.826], [7.1, 2.522, 23.771], [1.828, 7.735, 19.672], [0.336, 1.494, 13.425], [9.913, 6.021, 23.824], [1.802, 4.273, 21.816], [8.157, 4.426, 18.014], [8.469, 2.52, 22.3], [8.469, 6.021, 22.299], [4.659, 2.527, 23.827], [8.564, 9.964, 20.186], [6.722, 2.256, 13.403], [8.076, 9.54, 15.262], [9.58, 4.269, 22.015], [8.27, 2.429, 20.213], [3.219, 2.526, 22.299], [7.052, 0.772, 21.815], [3.055, 2.507, 20.189], [5.804, 4.274, 23.403], [8.953, 0.636, 16.145], [7.05, 4.275, 21.816], [5.557, 4.706, 16.916], [1.802, 0.776, 21.814], [9.58, 7.772, 22.012], [6.846, 7.194, 19.824], [5.198, 1.164, 18.785], [3.06, 6.06, 19.791], [7.223, 0.757, 19.419], [0.95, 4.575, 15.595], [4.331, 7.775, 22.013], [9.912, 9.521, 23.826], [10.154, 0.989, 19.823], [0.279, 2.819, 20.25], [5.167, 1.169, 16.683], [5.58, 5.773, 19.421], [1.91, 2.526, 14.57], [5.003, 7.436, 17.486], [0.216, 3.986, 11.4], [4.432, 2.111, 15.061], [0.555, 3.926, 18.144], [9.59, 2.856, 12.383], [6.571, 7.702, 14.101], [8.933, 1.188, 18.264], [2.463, 8.782, 17.694], [1.11, 6.218, 15.972], [10.266, 5.257, 12.669], [2.96, 0.801, 13.228], [6.879, 2.262, 16.638], [8.004, 3.373, 13.557], [7.798, 7.762, 17.944], [4.35, 5.574, 18.009], [9.596, 8.042, 17.843], [3.624, 8.196, 16.377], [7.383, 4.857, 12.499], [8.383, 6.044, 20.194], [7.191, 3.988, 16.672], [7.858, 4.457, 15.178], [1.272, 0.391, 18.879], [1.422, 2.483, 11.685], [6.266, 8.892, 17.576]]}, "run_times": ["melt and quench of 2 cells with the learned potential PET-MAD, 64 runs (169 atoms): 3,325 to 6,371 s each on 4 vCPUs (AMD EPYC, Intel Xeon).", "r²SCAN relaxation, 128 runs (169 atoms): 109 to 1,990 s each on 16 vCPUs (AMD EPYC, Intel Xeon).", "HSE06 single point, 4 runs (169 atoms): 419 to 728 s each on 16 vCPUs (AMD EPYC, Intel Xeon)."]}